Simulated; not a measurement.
{"formula": "InAs", "space_group": "F-43m", "property": "a dopant's or impurity's charge states, levels and formation energy", "of": {"defect": "interstitial Fe"}, "series": ["Guests between the atoms in InAs (F-43m)", "Fe between the atoms in different crystals"], "results": {"r²SCAN+rVV10": {"method": {"name": "r²SCAN+rVV10 supercell at one k-point, searched from several starting structures in PBEsol, corrected for its size, and set against HSE06's band edges, with the energies of the states that are stable or nearly so from a larger supercell of 128 atoms at four k-points", "program": "VASP 6.6.1 for the supercells and the alignment of the band edges, and our DFT code for the host's permittivities, gap in HSE06 and competing phases, with our own scripts for the search, the relaxations and the size correction", "known_error": "As it's run here, against 10 measured levels of interstitials (all in Si or Ge), this method was 0.08 eV off on average, or 7% of the gap (18% at worst), where guessing mid-gap is 27% off. Any that it didn't find in the gap (2) count as at its edge. That passed our mark. For impurities of all sorts it missed our pass mark in Ge, since it lacked over a fifth of the levels and it often mistook the change from one guest to another: 29 levels were 24% of the gap off on average, and mostly too high. The tests of the method as it's run here weren't blind: the calculation, and our rules for which values count, were refined after results on those cases had been seen, though nothing was fitted to them. Formation energies were checked only for 8 interstitial 3d metals in Si, and were 0.43 eV (16%) from measured ones on average, and mostly too low.", "formation_energies": "They are VASP's, all lowered by 0.03 eV, which is our DFT code's difference from it on single points at a charge of +2, each with its own elements. That is because VASP's PAW files here are lighter."}, "values": {"host_band_gap_in_HSE06_eV": 0.43, "stable_charges": [2, 1, 0], "further_charges_may_be_stable": true, "transition_levels": [{"charges": "+2/+1", "above_valence_band_eV": 0.41, "below_conduction_band_eV": 0.02}, {"charges": "+1/0", "above_valence_band_eV": null, "below_conduction_band_eV": null}], "formation_energy_with_fermi_level_at_valence_band_top_eV": {"+2": 1.12, "+1": 1.53, "0": null}, "formation_energy_with_fermi_level_in_mid_gap_eV": 1.54, "growth_for_these_energies": {"favours_the_defect": "most", "chemical_potentials_from_elements_at_0_K_eV": {"Fe": 0.0}, "in_equilibrium_with": ["elemental Fe"]}, "unpaired_electrons": {"+2": 4, "+1": 3}}, "bader_charges": {"method": "Bader's partition of r²SCAN+rVV10's density in our DFT code, on VASP's structures and spins, in units of e. They are usually much smaller than formal charges.", "by_the_cell's_charge": {"+2": {"guest": 0.73, "nearest_neighbours": [{"element": "In", "count": 1, "mean_charge": 0.83, "in_the_perfect_crystal": 0.84}, {"element": "As", "count": 4, "mean_charge": -0.9, "in_the_perfect_crystal": -0.84}]}, "+1": {"guest": 0.53, "nearest_neighbours": [{"element": "In", "count": 2, "mean_charge": 0.82, "in_the_perfect_crystal": 0.84}, {"element": "As", "count": 4, "mean_charge": -0.9, "in_the_perfect_crystal": -0.84}]}}}, "second_code": {"method": "Our DFT code repeated the stable states in r²SCAN+rVV10 as single points on VASP's structures and spins, with its own PAW files and its own energies of the elements. It then searched each for a lower electronic state, with the spin free and the atoms held. The structures, the band edges, any change in a larger supercell and any hydrogen-like estimate are taken from the first calculation, so those aren't checked.", "levels_above_valence_band": {"(+2/+1)": {"VASP_eV": 0.41, "dft_eV": 0.42, "difference_as_percent_of_the_gap": 1.9}}, "formation_energy_from_the_elements_in_mid_gap": {"VASP_eV": 1.58, "dft_eV": 1.54, "difference_as_percent": -2.2}, "search_by_charge": {"+2": "It found no state more than 0.05 eV lower.", "+1": "It found no state more than 0.05 eV lower."}}}, "HSE06": {"method": {"name": "HSE06 supercell at one k-point, with the atoms relaxed from where r²SCAN+rVV10 left them after a search in PBEsol, and corrected for its size, with r²SCAN+rVV10's changes of energy in a larger supercell of 128 atoms at four k-points", "program": "Our DFT code, after the semilocal runs in VASP 6.6.1, with our own scripts for the search, the relaxations and the size correction", "known_error": "As it's run here, against 9 measured levels of interstitials (all in Si or Ge), this method was 0.13 eV off on average, or 12% of the gap (28% at worst), where guessing mid-gap is 26% off. Any that it didn't find in the gap (2) count as at its edge. That missed our pass mark, since it lacked over a fifth of the levels. It gave no value for 1 more. For impurities of all sorts it missed our pass mark in Ge, since it lacked over a fifth of the levels and it often mistook the change from one guest to another: 30 levels were 24% of the gap off on average, and mostly too high. The tests of the method as it's run here weren't blind: the calculation, and our rules for which values count, were refined after results on those cases had been seen, though nothing was fitted to them."}, "values": {"host_band_gap_eV": 0.43, "stable_charges": null, "transition_levels": [{"charges": "+2/+1", "above_valence_band_eV": null, "below_conduction_band_eV": null}, {"charges": "+1/0", "above_valence_band_eV": null, "below_conduction_band_eV": null}]}}, "DD-RSH-CAM": {"method": {"name": "DD-RSH-CAM supercell at one k-point, with the atoms relaxed from where r²SCAN+rVV10 left them after a search in PBEsol, and corrected for its size, with r²SCAN+rVV10's changes of energy in a larger supercell of 128 atoms at four k-points", "program": "Our DFT code, after the semilocal runs in VASP 6.6.1, with our own scripts for the search, the relaxations and the size correction", "known_error": "As it's run here, against 9 measured levels of interstitials (all in Si or Ge), this method was 0.23 eV off on average, or 20% of the gap (54% at worst), and mostly too high, where guessing mid-gap is 26% off. Any that it didn't find in the gap (2) count as at its edge. That missed our pass mark, since it lacked over a fifth of the levels. It gave no value for 1 more. For impurities of all sorts it missed our pass mark in Ge, since it lacked over a fifth of the levels and it often mistook the change from one guest to another: 30 levels were 23% of the gap off on average, and mostly too high. The tests of the method as it's run here weren't blind: the calculation, and our rules for which values count, were refined after results on those cases had been seen, though nothing was fitted to them."}, "values": {"host_band_gap_eV": 0.53, "stable_charges": null, "transition_levels": [{"charges": "+2/+1", "above_valence_band_eV": null, "below_conduction_band_eV": null}, {"charges": "+1/0", "above_valence_band_eV": null, "below_conduction_band_eV": null}]}}}, "formation_energy_from_the_elements_in_mid_gap": {"about": "The guest comes from its element at 0 K, and any atom that it replaces returns to its own, so no compound limits their chemical potentials. The Fermi level is in the middle of HSE06's gap, and each method has its own lowest charge there. The elements have r²SCAN's structures and magnetic orders in each method, but for weak moments and moves worth under 0.05 eV, and any change that r²SCAN found in a larger supercell is added in each. Unless it's noted otherwise, the r²SCAN and rev-vdW-DF2 values are VASP's, shifted by our DFT code's difference from it on single points in r²SCAN. The HSE06 value comes from the same code and supercells as its levels, with no dispersion forces. The rev-vdW-DF2 value comes from single points in VASP on r²SCAN's structures and spins, at each charge within 0.5 eV of the lowest in r²SCAN. HSE06's and rev-vdW-DF2's formation energies haven't been checked against measurements.", "r²SCAN+rVV10": {"program": "VASP, shifted towards our DFT code", "charge": 2, "energy_eV": 1.54}, "HSE06": {"no_value": "It isn't settled in this method."}, "rev-vdW-DF2": {"program": "VASP, shifted towards our DFT code", "charge": 2, "energy_eV": 1.68}, "agreement": {"on_the_sign": "they agree", "spread_eV": 0.14, "spread_as_percent_of_the_mean_size": 9}}, "explaining_quantities": {"about": "These are for the first supercell, and the charges that came out stable, except those whose energy is only an estimate. Each functional relaxes from the last one's structure, and stops once it's predicted to gain under 8 meV more (16 in r²SCAN, after its first step), so distances may be a few hundredths of an Å off its own minimum, or still the last one's. One k-point can split bonds that should be equal, by as much as 6% for a soft centre in a narrow gap, and so a splitting of that size doesn't show a real distortion. A guest's move off its site may be false too. Orbitals are Kohn–Sham ones at the supercell's one k-point, which misses the band edges, and count from that functional's own valence-band top with no correction for the cell's charge, so they aren't transition levels. The nearest atoms needn't all be bonded.", "host_band_edges_on_r²SCAN+rVV10's_structure_with_the_mean_potentials_aligned": {"r²SCAN+rVV10": {"valence_band_top_eV": 0.0, "conduction_band_bottom_eV": 0.13}, "HSE06": {"valence_band_top_eV": -0.16, "conduction_band_bottom_eV": 0.26}}, "host_static_permittivity_in_HSE06_principal_values": [14.7, 14.7, 14.7], "r²SCAN+rVV10": {"moments_and_shares": "within VASP's atomic spheres", "by_charge": {"+2": {"nearest_atoms_Å": {"As": [2.55, 2.55, 2.56, 2.58], "In": [3.08, 3.14, 3.14, 3.19]}, "largest_move_of_a_host_atom_Å": 0.16, "the_cell's_moment_μB": 4, "moment_on_the_guest_μB": 3.24, "highest_filled_orbital": {"eV": -0.11, "percent_on_the_guest": 72}, "lowest_empty_orbital": {"eV": 0.62, "percent_on_the_guest": 74}}, "+1": {"nearest_atoms_Å": {"As": [2.55, 2.55, 2.63, 2.63], "In": [3.0, 3.1, 3.12, 3.14, 3.14]}, "largest_move_of_a_host_atom_Å": 0.13, "the_cell's_moment_μB": 3, "moment_on_the_guest_μB": 2.85, "highest_filled_orbital": {"eV": 0.6, "percent_on_the_guest": 75}, "lowest_empty_orbital": {"eV": 1.45, "percent_on_the_guest": 7}}}}, "HSE06": {"moments_and_shares": "Hirshfeld's and Voronoi's, in our DFT code", "by_charge": {"+2": {"is_settled": false, "nearest_atoms_Å": {"As": [2.57, 2.57, 2.59, 2.63], "In": [3.08, 3.14, 3.14, 3.19, 3.19]}, "largest_move_of_a_host_atom_Å": 0.14, "the_cell's_moment_μB": 4, "moment_on_the_guest_μB": 3.45, "highest_filled_orbital": {"eV": -0.2, "percent_on_the_guest": 1}, "lowest_empty_orbital": {"eV": 1.45, "percent_on_the_guest": 54}}}}, "DD-RSH-CAM": {"moments_and_shares": "Hirshfeld's and Voronoi's, in our DFT code", "by_charge": {"+2": {"is_settled": false, "nearest_atoms_Å": {"As": [2.6, 2.6, 2.61, 2.65], "In": [3.1, 3.14, 3.14, 3.19, 3.19, 3.24]}, "largest_move_of_a_host_atom_Å": 0.14, "the_cell's_moment_μB": 4, "moment_on_the_guest_μB": 3.69, "highest_filled_orbital": {"eV": -0.2, "percent_on_the_guest": 0}, "lowest_empty_orbital": {"eV": 1.72, "percent_on_the_guest": 14}}}}}, "structure": {"host": {"relaxed_in": "r²SCAN+rVV10", "relaxed_by": "our DFT code", "cell": {"a": 6.082}, "sites": [["In", "4a", 0, 0, 0], ["As", "4c", 0.25, 0.25, 0.25]], "starting_structure": "a measured one from the Crystallography Open Database"}, "defect_in_r²SCAN+rVV10": {"supercell_vectors_Å": [[9.123, 0.0, -9.123], [0.0, 9.123, -9.123], [9.123, 9.123, 0.0]], "the_16_nearest_atoms_from_the_guest_by_charge_Å": {"+2": [["As", -1.54, 1.41, 1.47], ["As", 1.43, -1.56, 1.43], ["As", 1.48, 1.41, -1.53], ["As", -1.47, -1.53, -1.47], ["In", -0.02, 3.08, -0.02], ["In", -0.03, -0.06, 3.14], ["In", 3.14, -0.05, -0.02], ["In", -0.02, -0.05, -3.19], ["In", -3.19, -0.06, -0.02], ["In", -0.03, -3.26, -0.03], ["As", 1.52, 4.51, 1.52], ["As", -1.56, 4.51, -1.56], ["As", 1.52, 1.47, 4.55], ["As", 4.55, 1.48, 1.52], ["As", 4.55, -1.61, -1.56], ["As", -1.56, -1.6, 4.56]], "+1": [["As", 1.44, -1.53, 1.43], ["As", -1.45, -1.52, -1.45], ["As", 1.54, 1.46, -1.56], ["As", -1.57, 1.46, 1.53], ["In", -0.02, 3.0, -0.01], ["In", -0.05, -0.04, 3.1], ["In", 3.12, -0.05, -0.05], ["In", 0.03, -0.03, -3.14], ["In", -3.14, -0.04, 0.02], ["In", -0.01, -3.23, -0.01], ["As", 1.51, 4.49, 1.51], ["As", -1.54, 4.49, -1.54], ["As", 1.52, 1.47, 4.55], ["As", 4.55, 1.47, 1.52], ["As", -1.55, 1.47, -4.58], ["As", -4.58, 1.47, -1.55]]}}}, "notes": {"on all the methods": ["Charges from +4 to −2 were calculated, in a supercell of 54 atoms whose images lie 12.9 Å apart. There, at one mean-value k-point, away from Γ, VASP relaxed 84 defect structures with PBEsol, and then, with r²SCAN+rVV10, the best at each charge that the defect held. A relaxation stops, often at its first step in the second functional, once it is predicted to gain under 4 meV more in the first or 8 meV in the second (16 after its first step), and that gain is counted. One that runs out of steps may have up to 50 meV left. The size correction (after Kumagai and Oba) uses a static permittivity of 14.7, from our DFT code's perturbation theory with HSE06. Of the structures in PBEsol, 36 began from random places, at charges of +3, +2 and +1, and two of these came to no usable end. Where PBEsol left other forms near the best there, the lowest few were relaxed in r²SCAN+rVV10 too. Last, seven in PBEsol began from the best structure of a nearby charge. That stage found no clearly lower state that is counted. Since the first supercell's size can decide between close structures, three more of them, at a charge of +1, were relaxed in r²SCAN+rVV10 in a larger one too. No clearly lower state came of that.", "Only its likeliest places and some random ones were calculated, so a lower one may have been missed.", "A guest that takes a host atom's site, and leaves that atom between the others, can count as this defect too, but the search often misses such forms. The values aren't compared with those of the two as separate defects, which may cost less.", "Only the nearest neighbours are listed, so longer bonds may be left out.", "Every value leaves out spin–orbit coupling, which in r²SCAN+rVV10 narrows the host's gap by 0.11 eV (80%).", "The host was relaxed with its symmetry kept. On a coarser k-mesh that both codes took, VASP's gap with the supercell's PAW files differs from our DFT code's in HSE06 by −0.006 eV (−1.5%), and in DD-RSH-CAM by −0.042 eV (−7.8%). The conduction-band bottom is set by our DFT code's gap, so depths below it from VASP's cells would change by as much against VASP's own.", "DD-RSH-CAM's share of exact exchange comes from the electronic permittivity in HSE06, since r²SCAN nearly closes the gap, and wasn't made self-consistent. Fitted to the screening in the random-phase approximation on r²SCAN's bands, its inverse range is 1.17 Å⁻¹.", "Spin–orbit coupling closes the host's gap in r²SCAN, or nearly does, and may invert its bands, so that gap's change may understate how far the edges move.", "The search can still miss a lower structure. In 91 settled defects of a random sample, twelve further random starting structures at each charge that they held lowered the least energy at some Fermi level by over 0.1 eV in 11, in r²SCAN's first supercell. The median of those falls was 0.4 eV (17% of the gap), and the largest 1.9 eV. Counting unstable charges too, 27 of 424 states fell by over 0.1 eV. This record's values include no such further random structures.", "To scale any error here, 0.1 eV is 23% of this crystal's gap in HSE06. The tests and other runs of ours that the methods' notes cite mostly used earlier builds of the programs."], "on r²SCAN+rVV10": ["Aligned by the mean electrostatic potential, HSE06's valence-band top lies 0.16 eV below r²SCAN+rVV10's, and its conduction-band bottom 0.14 eV above r²SCAN+rVV10's, whose gap is 0.13 eV with the supercell's settings. Unless it is said below, a deep level stays put while those edges move, so its depth changes by that edge's shift.", "With r²SCAN+rVV10, VASP also relaxed the states that are stable or nearly so in a larger supercell, of 128 atoms whose images lie 17.2 Å apart, and corrected them likewise. That changed their energies by +0.13 eV at +2 and +0.10 eV at +1. In that cell they and the perfect crystal were last relaxed with four k-points in place of one, which by itself changed their energies by up to 0.04 eV. The results include those changes, while the structures are the first cell's. Any other charge takes the change of the nearest one that was repeated. Counting from the valence-band top, the first cell alone gave (+2/+1) not settled; (+1/0) not settled. A still larger cell might move the formation energy by up to as much again, either way.", "The level (+1/0) isn't given: a further electron may well be held like the one before it, but this method can't show how deeply. It isn't known whether the defect can turn negative.", "At a charge of +2, with four unpaired electrons and 89% of the atoms' spin on one Fe, it has 4 As at 2.55 to 2.58 Å and 1 In at 3.08 Å. At a charge of +1, with three unpaired electrons and 95% of the atoms' spin on one Fe, it has 4 As at 2.55 to 2.63 Å and 2 In at 3.00 to 3.10 Å.", "Where Fe has a partly filled d or f shell, its levels are less sure, since r²SCAN misplaces such a shell. At a charge of +3 a state with three unpaired electrons lay lowest in PBEsol, but had some of its charge in a band. So the one that was kept, with five unpaired electrons, may be an excited state, and that charge more stable than it seems.", "These further numbers aren't settled. By r²SCAN+rVV10's own states, at +4, +3, +2, +1, 0, −1 and −2, (+1/0) lies 0.83 eV inside the conduction band.", "These numbers aren't settled, and are only for information. With the Fermi level at the valence-band top, the formation energy came out at 1.95 eV or less at a charge of 0. A bound isn't a run's energy, but that of the next charge with a weakly bound carrier added.", "With the Fermi level at the valence-band top, the formation energy is 4.92 eV at a charge of −1 and 6.53 eV at −2. By these runs those charges are never stable, and in a larger cell the defect may not keep them.", "No formation energy is given at a charge of +4, where the spin that lay lowest in PBEsol had some of its charge in a band, so that the one that was kept may be an excited state.", "The chemical potentials rest on energies at 0 K in r²SCAN+rVV10, by our DFT code, of the elements, the host and any competing phases, each relaxed within its symmetry and searched for lower magnetic states in small cells. Those phases were picked from lists of known and predicted crystals by earlier calculations and learned potentials' estimates, so one may have been missed. Unmeasured cells that seem to be only the host with a little of the guest weren't counted."], "on HSE06": ["Our DFT code then relaxed the perfect cell and nine of the defect's structures in HSE06, on the same lattice but without dispersion forces. The perfect cell's atoms hardly moved. The valence-band top is the perfect cell's highest level, moved by HSE06's step from its k-point to the true top, and the gap of 0.4 eV is HSE06's by our DFT code.", "At each structure's end our DFT code searched for a lower electronic state, with the net spin free. The atoms were held in that search, so it can miss a state that is lower only once they have moved. At a charge of +4 it found a state 2.33 eV lower, with a net moment of 4.0 μB, which isn't counted, since a carrier is in a band or a wide orbital there, which gains too much by exchange with itself in so small a cell.", "With r²SCAN+rVV10, VASP also relaxed the states that are stable or nearly so in a larger supercell, of 128 atoms whose images lie 17.2 Å apart, and corrected them likewise. That changed their energies by +0.13 eV at +2 and +0.10 eV at +1. In that cell they and the perfect crystal were last relaxed with four k-points in place of one, which by itself changed their energies by up to 0.04 eV. HSE06 wasn't run in that cell, and its energies at those charges are given the same changes. Any other charge takes the change of the nearest one that was repeated.", "As the Fermi level rises through the gap, the defect's charge seems to go from +2 to +1, then 0. (+2/+1) isn't settled: at a charge of +1, a further electron may well be held like the one before it, but this method can't show by how much. (+1/0) isn't settled: at a charge of +1, a further electron may well be held like the one before it, but this method can't show by how much. It isn't known whether the defect can turn negative.", "Counting from the valence-band top, the study from r²SCAN+rVV10's energies, in the same gap, has (+2/+1) at 0.41 eV; (+1/0) not settled.", "At a charge of +2, with four unpaired electrons and 86% of the atoms' spin on one Fe, it has 4 As at 2.57 to 2.63 Å and 3 In at 3.08 to 3.14 Å.", "In HSE06 some of the charge is in a band at a charge of −1, so that state is left out.", "The defect's own relaxation in HSE06 gained 0.10 eV at +4, 0.03 eV at +3, 0.03 eV at +2, 0.02 eV at +1, 0.06 eV at 0 and 0.04 eV at −2.", "Where Fe has a partly filled d or f shell, its levels are less sure, since its starting structures and spins come from semilocal functionals, and a hybrid too can misplace such a shell.", "These further numbers aren't settled. By HSE06's own states, at +4, +3, +2, +1, 0, −1 and −2, (+2/+1) lies 0.08 eV inside the conduction band, and (+1/0) lies 1.29 eV inside the conduction band."], "on DD-RSH-CAM": ["Our DFT code then relaxed the perfect cell and nine of the defect's structures in DD-RSH-CAM, on the same lattice but without dispersion forces. The perfect cell's atoms hardly moved. The valence-band top is the perfect cell's highest level, moved by DD-RSH-CAM's step from its k-point to the true top, and the gap of 0.5 eV is DD-RSH-CAM's by our DFT code. DD-RSH-CAM's share of exact exchange falls from 100% at short range to 8% at long range, which is the inverse of the crystal's electronic permittivity, and is half way between at 0.4 Å.", "At each structure's end our DFT code searched for a lower electronic state, with the net spin free. The atoms were held in that search, so it can miss a state that is lower only once they have moved. For the states that count it found none more than 0.03 eV lower.", "With r²SCAN+rVV10, VASP also relaxed the states that are stable or nearly so in a larger supercell, of 128 atoms whose images lie 17.2 Å apart, and corrected them likewise. That changed their energies by +0.13 eV at +2 and +0.10 eV at +1. In that cell they and the perfect crystal were last relaxed with four k-points in place of one, which by itself changed their energies by up to 0.04 eV. DD-RSH-CAM wasn't run in that cell, and its energies at those charges are given the same changes. Any other charge takes the change of the nearest one that was repeated.", "As the Fermi level rises through the gap, the defect's charge seems to go from +2 to +1, then 0. (+2/+1) isn't settled: at a charge of +1, a further electron may well be held like the one before it, but this method can't show by how much. (+1/0) isn't settled: at a charge of +1, a further electron may well be held like the one before it, but this method can't show by how much. It isn't known whether the defect can turn negative.", "Counting from the valence-band top, the study from r²SCAN+rVV10's energies, in HSE06's gap of 0.4 eV, has (+2/+1) at 0.41 eV; (+1/0) not settled. That puts (+2/+1) 0.02 eV below HSE06's conduction-band bottom.", "At a charge of +2, with four unpaired electrons and 92% of the atoms' spin on one Fe, it has 4 As at 2.60 to 2.65 Å and 3 In at 3.10 to 3.14 Å.", "In DD-RSH-CAM some of the charge is in a band at a charge of +4, +3, −1 and −2, so those are left out.", "The defect's own relaxation in DD-RSH-CAM gained 0.08 eV at +2, 0.03 eV at +1 and 0.15 eV at 0.", "Where Fe has a partly filled d or f shell, its levels are less sure, since its starting structures and spins come from semilocal functionals, and a hybrid too can misplace such a shell.", "These further numbers aren't settled. By DD-RSH-CAM's own states, at +4, +3, +2, +1, 0, −1 and −2, (+2/+1) lies 0.70 eV inside the conduction band, and (+1/0) lies 1.32 eV inside the conduction band. The energy of so spread an electron depends on the cell."]}, "run_times": ["HSE06 single point, with a search for lower states, in our DFT code (54 atoms): 18 s on one H200.", "HSE06 relaxation, with a search for lower states, in our DFT code (54 atoms): 15 s on one H200.", "HSE06 band edges of the host in our DFT code (2 atoms): 5 s on 16 vCPUs (AMD EPYC).", "HSE06 relaxation, with a search for lower states, in our DFT code, 9 runs (55 atoms): 1,327 to 5,361 s each on 8 vCPUs (AMD EPYC, Intel Xeon).", "DD-RSH-CAM single point, with a search for lower states, in our DFT code (54 atoms): 18 s on one H200.", "DD-RSH-CAM relaxation, with a search for lower states, in our DFT code (54 atoms): 13 s on one H200.", "DD-RSH-CAM band edges of the host in our DFT code (2 atoms): 7 s on 16 vCPUs (AMD EPYC).", "DD-RSH-CAM relaxation, with a search for lower states, in our DFT code, 9 runs (55 atoms): 6,192 to 26,195 s each on 8 vCPUs (AMD EPYC, Intel Xeon).", "HSE06 single point of a reference in our DFT code (1 atoms): 43 s on 8 vCPUs (AMD EPYC).", "r²SCAN+rVV10 single point, with a search for lower states, in our DFT code, 3 runs (54 to 55 atoms): 58 to 564 s each on 8 vCPUs (AMD EPYC, Intel Xeon).", "r²SCAN+rVV10 single point of a reference in our DFT code (1 atoms): 4 s on 8 vCPUs (AMD EPYC)."]}